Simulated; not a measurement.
{"formula": "PdIn6Ga2O8", "space_group": "Fm-3m", "property": "refractive index and optical absorption", "method": {"name": "r²SCAN by independent particles, moved to HSE06's gap, without excitons, local fields, phonons or spin–orbit coupling", "program": "dft", "known_error": "In our tests on 54 crystals with direct gaps over 1.2 eV, it missed the refractive index measured below the gap by 3% on average, while Abbe numbers were about a quarter too high, and absorption near the edge was often only half the measured."}, "notes": ["The onsets share the error of HSE06's gap. We have no test on such crystals, and in our tests on nine compounds of Pd, Pt or Ir without moments, none an oxide, fluoride or chloride, HSE06 missed the measured gap by 0.3 eV on average, either way.", "The remaining notes are on the crystal's structure and ground state.", "The gap of an oxide of Zn, Cd, In or tetravalent Sn in r²SCAN is often half the real one."], "caution": "Some of these results are doubtful; see the notes after them.", "values": {"refractive_index_at_long_wavelengths": 2.49, "electronic_permittivity": 6.21, "refractive_index_at_589_nm": 2.86, "abbe_number": null, "onset_of_direct_absorption_at_1_per_μm_eV": 1.94, "onset_above_band_gap_eV": 0.06, "onset_of_direct_absorption_at_10_per_μm_eV": 2.62, "direct_absorption_at_589_nm_per_μm": 3.3, "efficiency_of_an_ideal_solar_cell_0.5_μm_thick_by_direct_absorption_percent": 22.7}, "structure": {"cell": {"a": 10.011}, "sites": [["Pd", "4a", 0, 0, 0], ["In", "24e", 0.2525, 0, 0], ["Ga", "8c", 0.25, 0.25, 0.25], ["O", "32f", 0.3587, 0.3587, 0.3587]], "relaxed_in": "r²SCAN", "starting_structure": "a guess, made by putting other elements into another crystal's structure, and relaxing or resizing it with learned potentials"}, "ground_state": {"method": "r²SCAN", "program": "dft", "energy_above_hull_meV_per_atom": 0, "magnetic_order": "none"}, "notes_on_the_results": {"notes": ["Every transition is moved up by 0.61 eV, which makes the least direct gap 1.93 eV, as in HSE06. The band gap in HSE06 is 1.88 eV, and without phonons nothing is absorbed between the two.", "The transition across r²SCAN's least direct gap, at Γ, is allowed: its Kane energy 2|p|²/m is 5.02 eV, as a mean over polarisations. That is summed over the 3 transitions within about 0.03 eV of the lowest.", "Up to 9 eV, the mean ε₂, smoothed, has 6 peaks, of which the lowest in energy and the most prominent are 6.7 at 3.4 eV, 7.0 at 4.1 eV, 7.1 at 4.6 eV and 4.9 at 7.3 eV.", "Light of 589 nm lies above the direct gap, so the index there is the real part of a complex one, which we haven't tested and which can change fast with the wavelength. The index rises by 0.2872 from 656 to 486 nm, for an Abbe number of 6.5, which doesn't count, since the crystal absorbs at or near those wavelengths.", "Sunlight (AM1.5G) offers 17.5 mA/cm² above the band gap of 1.88 eV, of which a film 500 nm thick on a mirror, with no reflection at its front, absorbs 15.6. With only the radiative loss of a perfect absorber with that gap, a film's efficiency would be 22.7%."]}, "run_times": {"this_property": ["HSE06 single point (17 atoms, 4×4×4 k-mesh): 25 s on 16 vCPUs (AMD EPYC).", "r²SCAN single point with independent-particle optics, 2 runs (17 atoms, 4×4×4 k-mesh): 11 s (1 k-point for the optics, 28 empty bands) and 1.9 min (59 empty bands) on 4 vCPUs (AMD EPYC).", "Together these used 15 vCPU-minutes."]}}